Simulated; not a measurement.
{"formula": "Pr3OsO7", "space_group": "Cmcm", "property": "surface energy and band edges", "of": {"face": "(1 0 1)", "termination": "half a plane of O, with O at 0.55 Å and O at 0.82 Å beneath it as cut"}, "method": {"name": "r²SCAN on a slab", "program": "our DFT code"}, "notes": ["The cut leaves half of one plane on each side, and a face that ends in a whole plane can have very different values.", "The cut breaks 13.9 Pr–O (2.40 to 2.63 Å) and 2.0 Os–O (1.98 Å) bonds per nm², for the two new faces together.", "The slab is bare and stoichiometric. A learned potential (PET-OMat) chose its cut and starting positions, from which r²SCAN relaxed it, with its middle held.", "The values leave out spin–orbit coupling.", "The remaining notes are on the crystal's structure and ground state.", "Pr is calculated as trivalent, with its 4f electrons held in the core, so their moment and levels are left out. Its PAW file is pslibrary's, regenerated with an added f projector that was set by agreement with VASP.", "Pr's filled 4f level can really lie above the anions' bands, and narrow the gap greatly.", "With spin–orbit coupling a gap in r²SCAN is usually too narrow, so it needn't be nearer the real one than the gap without.", "The ground state's values with spin–orbit coupling are our DFT code's without it, plus the changes that VASP finds in r²SCAN, since our DFT code can't add it with our PAW files that hold 4f electrons in the core.", "The magnetic orders were compared without spin–orbit coupling, which is strong on Os, and can change which is lowest.", "r²SCAN can choose the wrong magnetic order, or give one to a crystal that really has none."], "caution": "Some of these results are doubtful; see the notes after them.", "values": {"surface_energy_J_per_m2": null, "ionisation_energy_eV": null, "electron_affinity_eV": null}, "structure": {"cell": {"a": 11.078, "b": 7.501, "c": 7.592}, "sites": [["Pr", "4a", 0, 0, 0], ["Pr", "8g", 0.2229, 0.3078, 0.25], ["Os", "4b", 0, 0.5, 0], ["O", "4c", 0, 0.4271, 0.25], ["O", "8g", 0.1313, 0.0282, 0.25], ["O", "16h", 0.124, 0.3157, 0.5381]], "relaxed_in": "r²SCAN", "starting_structure": "a calculated one from the Materials Project", "slab": {"atoms": 264, "thickness_A": 18.8, "surface_cell": {"a": 15.0, "b": 15.38, "gamma": 119.2}}}, "ground_state": {"method": "r²SCAN", "program": "our DFT code", "energy_above_hull_meV_per_atom": 0, "magnetic_order_without_4f_moments": "antiferromagnetic"}, "notes_on_the_results": {"notes": ["The slab, or the cell that it's set against, may not have kept the crystal's state of spins and orbitals, since the slab has under a quarter of that cell's gap. So its figures are unreliable, and none is given as a value.", "The remaining notes are on the crystal's structure and ground state.", "The ground state's band edges weren't searched for again with spin–orbit coupling, so its gap with that may be too wide.", "Without a U, the gap in r²SCAN of a compound with moments on an open d shell can be several times too narrow."], "on_the_method": {"known_error": "None applies, since it gives no value."}}, "run_times": {"this_property": ["The learned potential PET-OMat, first guess at the structure, which DFT may not use (44 atoms): 11 s on 4 vCPUs (AMD EPYC).", "The learned potential PET-OMat, screening and relaxations of candidate slabs, 4 runs: from 2.5 min (at most 96 atoms, 1 face) to 14 min (at most 200 atoms, 8 faces) on 16 vCPUs (AMD EPYC), summing to 28 min.", "Our DFT code, r²SCAN single point, 22 runs (spin-polarised): from 21 s (44 atoms, 18 k-points) to 14 min (264 atoms, 4 k-points, cell with vacuum) on 16 vCPUs, summing to 96 min.", "Our DFT code, r²SCAN single point (132 atoms, 45 k-points, spin-polarised, cell with vacuum): 14 min on 32 vCPUs (AMD EPYC).", "Our DFT code, r²SCAN relaxation in a fixed cell, 6 runs (spin-polarised, cell with vacuum): from 1.7 min (44 atoms, 9 k-points, 7 steps) to 34 min (176 atoms, 4 k-points, 18 steps) on 16 vCPUs (AMD EPYC), summing to 65 min.", "Our DFT code, r²SCAN relaxation in a fixed cell, 2 runs (264 atoms, 4 k-points, spin-polarised, cell with vacuum, 10 steps): 13 to 14 min each on 32 vCPUs (AMD EPYC).", "Our DFT code, r²SCAN single point with band energies, 5 runs (spin-polarised): from 20 s (44 atoms, 12 k-points, bands at 1 k-point) to 33 min (264 atoms, 4 k-points, bands at 14 k-points, cell with vacuum) on 16 vCPUs (AMD EPYC), summing to 80 min.", "Our DFT code, HSE06 single point with band energies (44 atoms, 12 k-points, bands at 5 k-points, spin-polarised): 12 min on 32 vCPUs (AMD EPYC).", "Our DFT code, HSE06 single point, out of memory, 2 runs (176 atoms, 4 k-points, spin-polarised, cell with vacuum): 41 s to 2.5 min each on 16 vCPUs (AMD EPYC).", "Our DFT code, HSE06 single point, unfinished (88 atoms, 6 k-points, spin-polarised, cell with vacuum): 5.0 h on 32 vCPUs (AMD EPYC).", "Our DFT code, HSE06 single point (44 atoms, 9 k-points, spin-polarised, cell with vacuum): 63 min on 16 vCPUs (AMD EPYC).", "Together these used 278 vCPU-hours.", "These runs were for 4 cuts of its faces together."]}}